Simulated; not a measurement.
{"formula": "Cu2ZnGeS4", "space_group": "Pmn2_1", "property": "point defect", "of": {"defect": "Zn on Cu's site"}, "method": {"name": "HSE06 supercell at one k-point, with the atoms held where r²SCAN left them after a search in PBEsol, and corrected for its size", "program": "VASP 6.6.1, with our DFT code for the band gap and the permittivities, and pydefect 0.10.1 for the correction", "known_error": "This sort of defect wasn't checked systematically, but donors' levels deeper than 0.1 eV were 0.3 eV from measured ones on average, and anion vacancies' 0.5 eV."}, "notes": ["Charges from +1 to −1 were calculated, in a supercell of 64 atoms whose images lie 11.6 Å apart. There, at one mean-value k-point, away from Γ, VASP relaxed nine defect structures with PBEsol, and then, with r²SCAN, the best at each charge that the defect held. A relaxation stops, often at its first step in the second functional, once it is predicted to gain under 4 meV more in the first or 8 meV in the second, and that gain is counted. One that runs out of steps may have up to 50 meV left. The size correction (after Kumagai and Oba) uses a static permittivity of 9.3 to 10.2 by axis.", "Only the nearest neighbours are listed, so longer bonds may be left out.", "The remaining notes are on the crystal's structure and ground state.", "A real form can lie above another if it is made at high pressure or temperature. DFT can also misrank two forms, as r²SCAN puts rutile above anatase, and hcp Co above bcc.", "r²SCAN puts Cu's and Ag's filled d levels too high, so such a compound's gap is typically 0.6 to 1.1 eV too narrow, and can close."], "caution": "Some of these results are doubtful; see the notes after them.", "structure": {"cell": {"a": 7.414, "b": 6.482, "c": 6.17}, "sites": [["Cu", "4b", 0.2492, 0.17, 0], ["Zn", "2a", 0, 0.3437, 0.4924], ["Ge", "2a", 0, 0.6672, 0.9924], ["S", "2a", 0, 0.341, 0.8723], ["S", "2a", 0, 0.678, 0.3571], ["S", "4b", 0.2441, 0.8379, 0.8686]], "relaxed_in": "r²SCAN", "starting_structure": "a calculated one from the Materials Project"}, "values": {"host_band_gap_eV": 1.77, "stable_charges": null, "transition_levels": [{"charges": "+1/-1", "above_valence_band_eV": null, "below_conduction_band_eV": null}]}, "ground_state": {"method": "r²SCAN", "program": "our DFT code", "energy_above_hull_meV_per_atom": 6, "magnetic_order": "none"}, "notes_on_the_results": {"notes": ["VASP then ran HSE06 on two of the defect's structures and on the perfect cell, with the atoms held. Those are the states that were stable in r²SCAN or might become so, and the hybrid hasn't tested any other charge. The valence-band top is the perfect cell's highest level, moved by r²SCAN's step from its k-point to the true top, and the gap of 1.8 eV is HSE06's by our DFT code.", "As the Fermi level rises through the gap, the defect's charge seems to go from +1 to −1. (+1/−1) isn't settled: at a charge of 0, the search for a trapped electron found only one that has at most a quarter of its orbital on any one atom, and whose depth this method can't give. Such a carrier can still be a small polaron that one atom shares with its neighbours. By r²SCAN or r²SCAN+rVV10, with the self-interaction taken out, most that we examined had over two thirds of their orbital on seven atoms. Whatever that state's energy, the charges +1 and −1 cross 1.65 eV above the valence-band top and 0.13 eV below the conduction-band bottom, so the donor level is at least that deep. The charge of −1 may not be stable at all, since the state at a charge of 0 may lie lower.", "Counting from the valence-band top, the study from r²SCAN's energies, in the same gap, has (+1/−1) unsettled at 1.57 eV. Not all of that study's levels are settled.", "At a charge of +1, it has 4 S at 2.34 Å, where Cu had 4 S at 2.28 to 2.30 Å. At a charge of −1, it has 4 S at 2.27 to 2.34 Å, where Cu had 4 S at 2.28 to 2.30 Å, and one S atom has moved 1.0 Å off its site.", "At a charge of −1 the extra electrons spread widely from each of the search's usual starting structures that settled in PBEsol, whose conduction band lies too low. So four distorted starting structures were relaxed again at a k-point where that band lies 0.45 eV higher. The lowest structure that kept those electrons localised was relaxed in r²SCAN at the usual k-point, and kept them there too.", "The remaining notes are on the crystal's structure and ground state.", "The crystal lies 6 meV per atom above another structure of this formula, one from our own calculations in space group I-4."]}, "run_times": {"this_property": ["Our DFT code, r²SCAN single point (16 atoms, 36 k-points): 16 s on 4 vCPUs (AMD EPYC).", "Our DFT code, HSE06 single point with band energies (16 atoms, 54 k-points, bands at 1 k-point): 2.0 min on 16 vCPUs (AMD EPYC).", "Our DFT code, r²SCAN single point with band energies (16 atoms, 64 k-points, bands at 4 k-points): 22 s on 4 vCPUs (AMD EPYC).", "Our DFT code, r²SCAN DFPT Γ-point phonons, permittivity and Born charges with their ground state (16 atoms, 96 k-points, 294-point k-mesh for the density and further k-points of its own for the field's response): 3.4 min on 16 vCPUs (AMD EPYC).", "pydefect, finite-size charge corrections, 17 runs: 2 to 3 s each on 4 vCPUs, summing to 36 s.", "Its runs, timed or not, include those on the perfect crystal, and the semilocal search for the defect's structures."]}}